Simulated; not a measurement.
{"formula": "Cu2MgSnSe4", "space_group": "I-4", "property": "surface energy and band edges", "of": {"face": "(1 1 2)", "terminations": ["2 Se, with 2 Se at 0.15 Å and Cu2MgSn at 0.91 Å beneath it as cut", "Cu2MgSn, with 2 Se at 0.76 Å beneath it as cut"]}, "method": {"name": "r²SCAN on a slab", "program": "dft"}, "notes": ["The cut breaks 3.5 Cu–Se (2.42 to 2.43 Å), 1.7 Mg–Se (2.57 Å) and 1.7 Sn–Se (2.58 Å) bonds per nm², for the two new faces together.", "The slab's two sides differ, so its energy and stress are their means, and any pair of numbers is in the order of the terminations.", "The slab is bare and stoichiometric. A learned potential (PET-OMat) chose its cut.", "The values leave out spin–orbit coupling.", "The remaining notes are on the crystal's structure and ground state.", "r²SCAN puts Cu's and Ag's filled d levels too high, so such a compound's gap is typically 0.6 to 1.1 eV too narrow, and can close."], "caution": "Some of these results are doubtful; see the notes after them.", "structure": {"cell": {"a": 5.754, "c": 11.597}, "sites": [["Cu", "2a", 0, 0, 0], ["Cu", "2c", 0, 0.5, 0.25], ["Mg", "2b", 0, 0, 0.5], ["Sn", "2d", 0, 0.5, 0.75], ["Se", "8g", 0.2267, 0.25, 0.1239]], "relaxed_in": "r²SCAN", "starting_structure": "a calculated one from the Open Quantum Materials Database", "slab": {"atoms": 48, "thickness_A": 20.0, "surface_cell": {"a": 7.08, "b": 8.14, "gamma": 90.0}}}, "values": {"mean_surface_energy_J_per_m2": null, "ionisation_energy_eV": null, "electron_affinity_eV": null}, "ground_state": {"method": "r²SCAN", "program": "dft", "energy_above_hull_meV_per_atom": 21, "magnetic_order": "none"}, "notes_on_the_results": {"notes": ["As cut, the slab seems to have an electric field inside, from a polar cut or from charge that passes between its sides, and it wasn't relaxed. Another termination of this face needn't have one. Such a field tilts a slab's levels, and makes its energy depend on its thickness. So its figures are unreliable, and none is given as a value."], "on_the_method": {"known_error": "None applies, since it gives no value."}}, "run_times": {"this_property": ["The learned potential PET-OMat, first guess at the structure, which DFT may not use (8 atoms): 13 s on 4 vCPUs (AMD EPYC).", "The learned potential PET-OMat, screening and relaxations of candidate slabs, 5 runs (at most 128 atoms): from 62 s (1 face) to 6.1 min (14 faces) on 16 vCPUs, summing to 13 min.", "r²SCAN single point, 30 runs: from 27 s (16 atoms, 84 k-points) to 6.2 min (64 atoms, 40 k-points, cell with vacuum) on 16 vCPUs (AMD EPYC), summing to 63 min.", "r²SCAN single point, 6 runs: from 25 s (8 atoms, 144 k-points) to 68 s (24 atoms, 9 k-points, cell with vacuum) on 4 vCPUs (AMD EPYC), summing to 4.5 min.", "r²SCAN relaxation in a fixed cell, 6 runs (cell with vacuum): from 57 s (24 atoms, 16 k-points, 8 steps) to 3.7 min (40 atoms, 36 k-points, 5 steps) on 16 vCPUs (AMD EPYC), summing to 14 min.", "HSE06 single point with band energies, 2 runs (8 atoms, 75 k-points): 30 s (bands at 1 k-point) and 1.9 min (bands at 3 k-points) on 16 vCPUs.", "HSE06 single point, 3 runs: from 23 s (8 atoms, 75 k-points) to 37 min (24 atoms, 16 k-points, cell with vacuum) on 16 vCPUs (AMD EPYC), summing to 49 min.", "r²SCAN single point with band energies, 2 runs (8 atoms, bands at 1 k-point): 11 s (75 k-points) and 15 s (5×5×5 k-mesh) on 4 vCPUs (AMD EPYC).", "Together these used 38 vCPU-hours.", "These runs were for 9 cuts of its faces together."]}}